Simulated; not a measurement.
{"formula": "V2C", "space_group": "P-3m1", "property": "barrier to an atom's migration", "of": {"atom": "V", "mechanism": "vacancy", "path": "the easiest that leads in all three directions"}, "method": {"name": "r²SCAN in a supercell, on paths from nudged elastic bands in the learned potential PET-MAD", "program": "The DFT code, with UPET 0.3.1 and ASE 3.30 for the paths"}, "notes": ["The barrier is the least energy, above the lowest form of one isolated vacancy, at which the hops that were found join into one network in three directions. The energy to make the vacancy, its binding to other defects, and zero-point motion are left out.", "The supercell has 54 atoms and repeats every 8.6 Å, with the crystal's lattice held. The vacancy is neutral, since the crystal is a metal.", "The potential's own figures and the size corrections come from structures that the learned potential PET-MAD relaxed and DFT didn't. The potential was trained on r²SCAN.", "Each energy has its own size correction, for the strain between the defect and its periodic copies, which the potential finds in a cell of 324 atoms.", "The search follows a limited number of forms and hops, and can miss a lower path.", "Fixed settings of the search for hops, unless a run says otherwise: BFGS relaxes the defect's forms to 0.015 eV/Å or for 150 steps, whichever comes first. Each hop is first relaxed halfway along, in up to 5 of the roomiest ways past the atoms in between. Only hops that may bear on a barrier, and a few more, get a band, by one of those ways. Another way gets one only if its middle lies below that band's top, so a lower way can be missed. A band starts with 5 to 9 images between its ends, and has springs of 1 eV/Å² and the improved tangent. FIRE moves it to 0.3 eV/Å or for 25 steps, and then, with its top image climbing and looser limits for the others, to 0.04 eV/Å or for 80 steps. A band that passes a resting place is split there. A top image that hasn't settled is then moved on its own, by BFGS. A hop is given up if its ends relax to other places, if over 0.12 eV/Å is left on its top image, or if an atom jumps over 2.2 Å between images. In a larger cell BFGS relaxes each form and saddle to 0.01 eV/Å or for 110 steps, with a saddle kept from moving along its band. Any band still running 120 minutes into the search is stopped, and so is any relaxation at 180 minutes.", "Fixed settings of DFT's correction of a hop: it takes up to 10 quasi-Newton steps, which start from the potential's force constants and move no atom over 0.2 Å. They end once the next is predicted to change the energy by under 0.02 eV, or 0.06 after the last that is allowed, and that change is added. A saddle whose first forces reach 0.15 eV/Å (rms) is also tested by a step off it, if any step is left.", "The remaining notes are on the crystal's structure and ground state.", "A real form can lie above another if it is made at high pressure or temperature. DFT can also misrank two forms, as r²SCAN puts rutile above anatase, and hcp Co above bcc."], "caution": "Some of these results are doubtful; see the notes after them.", "values": {"barrier_in_all_three_directions_eV": 4.18, "hops_calculated_in_DFT": [{"between": "two V sites", "length_Å": 2.83, "saddle_above_the_lowest_form_eV": 4.18}], "neighbours_of_the_moving_atom": {"at_the_limiting_saddle": "2 C at 1.81 Å, 2 more C at 2.34 Å and 4 V at 2.55 Å", "nearest_other_atom_there": "V at 3.29 Å", "nearest_C_there_had_they_not_moved": "1.44 Å", "nearest_C_when_it_is_on_its_lattice_site": "3 at 2.02 Å"}, "size_correction_in_the_barrier_eV": -0.19, "by_the_learned_potential_alone": {"barrier_in_all_three_directions_eV": 4.16, "energies_along_the_limiting_hop_without_size_correction_eV": [0.0, 1.11, 3.36, 4.35, 3.04, 0.92, 0.02], "limiting_hop_bows_by_Å": 0.0}}, "structure": {"cell": {"a": 2.877, "c": 4.502}, "sites": [["V", "2d", "1/3", "2/3", 0.2543], ["C", "1a", 0, 0, 0]], "relaxed_in": "r²SCAN", "starting_structure": "a calculated one from the Materials Project"}, "ground_state": {"method": "r²SCAN", "program": "dft", "energy_above_hull_meV_per_atom": 12, "magnetic_order": "none"}, "notes_on_the_results": {"notes": ["The path also needs 1 other kind of hop, with a lower saddle, which this calculation left to the potential.", "On the potential's vacancy and saddle, r²SCAN found forces of 0.18 eV/Å (rms). Relaxing them in r²SCAN moved atoms by up to 0.03 Å. That took 1 step for the vacancy and 1 step for the saddle.", "Of 5 candidate hops, the potential has a finished band for 3. With no correction for the cell's size, it has the limiting hop's top at 4.35 eV. The lowest hops that this calculation left to the potential are one of 2.77 Å, with its top at 2.26 eV; one of 2.88 Å along a, at 3.13 eV.", "The easiest path, which crosses the crystal in the ab plane, takes 2.12 eV, by a calculation that rests partly on structures which only the potential relaxed.", "The potential's own barrier is rough, as any over 3 eV is, since a potential learns few cells that are so squeezed.", "In the supercell the potential has 2.26 eV for the saddle that limits its own easiest path, and on the same structures, with no atom moved, a second potential, PET-OMat, has 2.26 eV.", "The remaining notes are on the crystal's structure and ground state.", "The crystal lies 12 meV per atom above another structure of this formula, one built by analogy with a form of Nb₂C, in space group Pnma."]}, "run_times": {"this_property": ["The learned potential PET-MAD, relaxations and nudged elastic bands for a vacancy's hops, then single points of the smaller cell in PET-OMat (53 atoms, at least 3 paths, minima and saddles relaxed again with 323 atoms): 2.5 min on 16 vCPUs (AMD EPYC).", "The learned potential PET-MAD, finite-difference Hessian to precondition DFT's steps, 2 runs (53 atoms): 33 to 35 s each on 4 vCPUs.", "r²SCAN single point, 5 runs (53 atoms, 5×5×5 k-mesh): 45 s to 2.6 min each on 16 vCPUs, summing to 7.1 min.", "Together these used 2.6 vCPU-hours."]}}